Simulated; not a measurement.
{"formula": "Co2P2O7", "space_group": "C2/c", "property": "Bader charges", "method": {"name": "r²SCAN+U (U = 2.3 eV on Co), with Bader's analysis of the density", "program": "our DFT code", "known_error": "In our tests on over 100 crystals, our DFT code's and VASP's mean charges of an element differed by 0.01 e in the median, and by about 0.3 e at most, in perchlorates, where our DFT code's match a calculation with all the electrons."}, "notes": ["Sites are numbered by element in the order of the structure's list, and are given only where an element's atoms differ by 0.05 e or more.", "A Bader charge is not an oxidation state: in a salt it's usually smaller, and in an alloy it also counts how the atoms share the space.", "Our own script averages the atoms' charges, and gives any maximum of the density on a bond between two like atoms of a non-metal or metalloid to those atoms.", "The remaining notes are on the crystal's structure and ground state.", "In our tests on oxides, the gap in r²SCAN with a U missed measured ones by 0.5 eV on average, and was about as often too wide as too narrow.", "r²SCAN+U can choose the wrong magnetic order, or give one to a crystal that really has none."], "structure": {"cell": {"a": 6.839, "b": 8.352, "c": 9.095, "beta": 106.94}, "sites": [["Co", "8f", 0.0266, 0.1826, 0.481], ["P", "8f", 0.1986, 0.4903, 0.7042], ["O", "4e", 0, 0.5618, 0.25], ["O", "8f", 0.1315, 0.0075, 0.6435], ["O", "8f", 0.1642, 0.3585, 0.1108], ["O", "8f", 0.239, 0.3445, 0.6157]], "relaxed_in": "r²SCAN+U (U = 2.3 eV on Co)", "starting_structure": "a calculated one from the Alexandria database"}, "values": {"mean_charges_e": {"Co": 1.49, "P": 3.9, "O": -1.54}, "charges_of_unlike_sites_e": {"O1": -1.62, "O2": -1.52, "O3": -1.54, "O4": -1.52}, "mean_basin_volumes_Å3": {"Co": 10.3, "P": 2.7, "O": 14.0}}, "ground_state": {"method": "r²SCAN+U", "program": "our DFT code", "energy_above_hull_meV_per_atom": 9, "magnetic_order": "antiferromagnetic"}, "notes_on_the_results": {"notes": ["The remaining notes are on the crystal's structure and ground state.", "The crystal lies 9 meV per atom above another structure of this formula, a measured one (COD 2006658) in space group P2_1/c."]}, "run_times": {"this_property": ["Our DFT code, r²SCAN+U single point with Bader charges (22 atoms, 144 k-points, spin-polarised): 55 s on 16 vCPUs (AMD EPYC)."]}}